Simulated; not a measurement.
{"formula": "Li3Ni2PdO6", "space_group": "C2/m", "property": "magnetic ground state among collinear orders", "method": {"name": "r²SCAN+U (U = 2.4 eV on Ni)", "program": "dft", "known_error": "On oxides and halides with a U in our tests, it told rightly whether a magnet has a net moment or is an antiferromagnet in 158 of 184, missed measured ordered moments by 0.3 μB on average, and gave an order to 10 of 11 that really have none. Its competing phases and elements may have used any of our builds. Put on one zero, their energies agreed within 0.13 meV per atom in nine of ten, but about one magnetic run in fifty ended in another state."}, "notes": ["The moments are spins alone, and a site's is that within a sphere whose radius is about 0.4 of its atom's shortest bond.", "A label such as O1 counts that element's sites, in the structure's order."], "caution": "Some of these results are doubtful; see the notes after them.", "values": {"magnetic_order": "antiferromagnetic", "kind_of_order_is_decided_in_this_method": false, "net_moment_μB_per_formula_unit": 0.0, "site_moments_μB": {"Ni": [1.46, -1.46], "Pd": [0.05, -0.05], "O1": [0.04, -0.04], "O2": [0.08, -0.08]}, "list_of_orders": [{"order": "the ground state's order (spins opposed in all of the Ni–Ni pairs at 2.93 Å, none at 2.95 Å, all at 5.03 Å and 2/3 at 5.07 Å)", "energy_meV_per_magnetic_atom": -1.6}, {"order": "parallel spins", "energy_meV_per_magnetic_atom": 0}, {"order": "spins opposed in all of the Ni–Ni pairs at 2.93 Å, none at 2.95 Å, none at 5.03 Å and all at 5.07 Å", "energy_meV_per_magnetic_atom": 6.2}, {"order": "spins opposed in half of the Ni–Ni pairs at 2.93 Å, none at 2.95 Å, half at 5.03 Å and 2/3 at 5.07 Å", "energy_meV_per_magnetic_atom": 7.2}]}, "structure": {"cell": {"a": 5.133, "b": 8.747, "c": 5.078, "beta": 110.4}, "sites": [["Li", "2a", 0, 0, 0], ["Li", "4g", 0, 0.3303, 0], ["Ni", "4h", 0, 0.1687, 0.5], ["Pd", "2d", 0, 0.5, 0.5], ["O", "4i", 0.2438, 0, 0.7201], ["O", "8j", 0.2371, 0.3337, 0.7355]], "relaxed_in": "r²SCAN+U (U = 2.4 eV on Ni)", "starting_structure": "a calculated one from the Alexandria database"}, "ground_state": {"method": "r²SCAN+U", "program": "dft", "energy_above_hull_meV_per_atom": 14}, "notes_on_the_results": {"notes": ["By their coarse meshes of k-points, the list's energies can be several meV off.", "The magnetic order is undecided, since the lowest states are too close to rank with confidence. One of them has a net moment of 3.0 μB per formula unit, and the values are for another. Spins are opposed in all of the Ni–Ni pairs at 2.93 Å and in none at 2.95 Å. The spins form alternating (100) layers, 2.4 Å apart.", "This is the lowest state found from 16 collinear starts. The list's distances and energies, per Ni, are from rougher runs with fewer k-points, on the structure relaxed from parallel spins. With the two compared states relaxed and with the full k-points, this state lies 1.6 meV per Ni below parallel spins. The list leaves out further states, from +11.8 up.", "The electrons with a U may settle in several states, and this is the lowest that a search found in this cell.", "The ground state's Fermi level lies about 0.4 eV below a gap of about 1.4 eV, with 2 holes between them for every 24 atoms.", "The crystal comes out as a metal with its U, which suits insulators: a U favours moments, and an order of charges or orbitals that would open a gap can be missed."]}}